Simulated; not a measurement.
{"formula": "Na2Ca3PbO6", "space_group": "C2/m", "property": "electric field gradients and quadrupole couplings", "method": {"name": "r²SCAN", "program": "dft", "known_error": "In our tests on 74 crystals, 83 quadrupole couplings of various elements lay typically 10% from the measured ones, and within 25% four times in five, though small ones can be far off."}, "notes": ["The gradients are for atoms at rest. Vzz is the tensor's principal value of largest size. A coupling is the size of eQVzz/h, for the isotope's tabulated quadrupole moment Q (Stone, IAEA, INDC(NDS)-0833, 2021). A site's number counts its element's sites in the structure's order.", "Spin–orbit coupling is left out, which can move the gradients at and beside Pb. In our tests it moved some heavy elements' by next to nothing, and Bi's in Bi₂Se₃ by over half.", "We haven't compared a gradient at Pb with measurement, so the known error doesn't cover it.", "The remaining notes are on the crystal's structure and ground state.", "The gap in r²SCAN is typically 20 to 30% too narrow, by our tests."], "values": {"sites": {"Na": {"Vzz_1e21_V_per_m2": 0.5, "asymmetry": 0.08, "Vzz_axis": "at 59° to its shortest bond (to O)", "isotope": "23Na", "quadrupole_coupling_size_MHz": 1.25, "highest_NQR_line_MHz": 0.624}, "Ca1": {"Vzz_1e21_V_per_m2": 5.29, "asymmetry": 0.43, "isotope": "43Ca", "quadrupole_coupling_size_MHz": 5.22, "highest_NQR_line_MHz": 1.1}, "Ca2": {"Vzz_1e21_V_per_m2": -2.34, "asymmetry": 0.49, "isotope": "43Ca", "quadrupole_coupling_size_MHz": 2.3, "highest_NQR_line_MHz": 0.481}, "Pb": {"Vzz_1e21_V_per_m2": -8.3, "asymmetry": 0.49}, "O1": {"Vzz_1e21_V_per_m2": 9.43, "asymmetry": 0.1, "isotope": "17O", "quadrupole_coupling_size_MHz": 5.84, "highest_NQR_line_MHz": 1.75}, "O2": {"Vzz_1e21_V_per_m2": 8.05, "asymmetry": 0.02, "isotope": "17O", "quadrupole_coupling_size_MHz": 4.98, "highest_NQR_line_MHz": 1.49}}}, "structure": {"cell": {"a": 5.866, "b": 10.13, "c": 5.709, "beta": 110.02}, "sites": [["Na", "4g", 0, 0.1661, 0], ["Ca", "2c", 0, 0, 0.5], ["Ca", "4h", 0, 0.3279, 0.5], ["Pb", "2b", 0, 0.5, 0], ["O", "4i", 0.2774, 0, 0.2462], ["O", "8j", 0.2397, 0.3446, 0.2527]], "relaxed_in": "r²SCAN", "starting_structure": "a calculated one from the Alexandria database"}, "ground_state": {"method": "r²SCAN", "program": "dft", "energy_above_hull_meV_per_atom": 25, "magnetic_order": "none"}, "run_times": {"this_property": ["r²SCAN single point with electric field gradients (12 atoms, 294 k-points): 19 s on 4 vCPUs (Intel Xeon)."]}}